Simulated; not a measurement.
{"material": "amorphous SiO₂/largely crystalline HfO₂ with an oxide layer of 75% Lu and 25% Ti", "family": "dipole layers between amorphous silica and largely crystalline hafnia", "design": {"dopant": "Lu", "codopant": "Ti", "share": 25}, "added_cations_1e14_per_cm2": {"Lu": 5.44, "Ti": 1.81}, "method": "Learned potentials made this structure. NEP89 quenched the two films, and PET-MAD relaxed them, and then, with every mass set to 25 u, melted the middle of the stack at 5000 K, held it at 3200 K for 4.5 ps, cooled it to 1400 K in 9 ps and then to 100 K, and relaxed it. r²SCAN at 500 eV (PAW, Γ point, dipole correction) then relaxed it for up to 12 steps, towards 0.12 eV/Å. Atoms tagged 0 stayed where the potentials put them, and those tagged 2 moved as one body. The undoped stacks' and crystalline oxides' values were calculated beforehand in the DFT code, with the same PAW files. A threshold shift is the vacuum step of a blank, which is the same stack with a layer of HfO₂, less this stack's.", "check_against_measurements": "This method missed its check: for six elements, differences between mean shifts were 0.32 V off, where 0.25 was allowed and predicting no change gives 0.44. That supports a large change's direction, and not its size. The other quantities are unchecked. No measured shift was compared for Lu. Measured with Ti alone, in other stacks: about +0.25 V for 1 nm of its oxide (Maeng et al., Applied Physics Letters 96, 082905, 2010).", "limits": "There is no silicon channel, gate metal or fixed charge, and the layer was put at the interface by hand. The potentials have no explicit long-range electrostatics. PET-MAD's energies favour large dipoles more than r²SCAN's do, so it probably exaggerates differences between layers. The slab's free faces can set its gap. The melt's height is fixed by an assumed volume for each oxide, which the added thickness mostly repeats.", "note": "This is one small glass. Its step scatters from glass to glass by 0.6 to 1.2 V, depending on the layer, so only the mean of many is a prediction. A state's shares are as the DFT code divides it among the atoms, and another division would give other shares.", "zero_of_the_shifts": "The blank only adds HfO₂ to HfO₂, which should shift nothing, yet its vacuum step lies 0.26 ± 0.05 V from that of the stack with no layer, for an unknown cause. So the zero of these shifts is unsure by about that much, and those from the blank were mostly more negative than the measured ones. This layer's mean shift is negative from the blank and positive from the stack with no layer, so the calculation doesn't show which way it moves a threshold.", "threshold_shift_of_all_cells_V": {"mean": -0.221, "standard_error": 0.071, "cells": 128, "mean_from_the_stack_with_no_layer": 0.044}, "r2SCAN": {"vacuum_step_hafnia_less_silica_eV": -0.783, "slab_gap_eV": 3.625, "highest_filled_state_shares": {"Si": 0.0, "O": 0.94, "Hf": 0.06, "Ti": 0.0, "Lu": 0.01}, "lowest_empty_state_shares": {"Si": 0.01, "O": 0.24, "Hf": 0.04, "Ti": 0.69, "Lu": 0.03}, "threshold_shift_V": -0.61, "largest_force_left_eV_per_angstrom": 0.685, "dopants": {"Lu": {"effective_coordination_number": 4.99, "oxygen_bond_angstrom": 2.186, "share_of_its_oxygens_on_Si": 0.33, "share_of_its_oxygens_on_Hf": 0.67}, "Ti": {"effective_coordination_number": 4.32, "oxygen_bond_angstrom": 1.864, "share_of_its_oxygens_on_Si": 0.22, "share_of_its_oxygens_on_Hf": 0.56}}, "Si_O_Si_bridges": 43, "oxygens_on_one_Si": 10, "O_O_bonds": 0}, "structure_from_the_learned_potentials": {"cell_angstrom": [10.5, 10.5, 29.0], "elements": "Si O O O O O O O O O Si Si O Si O O O O O Si O O Si Si Si O O Si O O O O O Si Si Si Si O O O Si O Si O O Si O Si O O O O O O O Si Si O O Si O Si Si O O Si O O O O O Si Hf Hf O Hf Hf O O O Hf O Hf O O O O O O O O O O O Hf Hf O O O O O O O O O O O Hf O O O Hf O Hf Hf O Hf O O Hf O Hf Hf O O Hf O O Hf O O Hf Hf O Hf O O O Hf O Hf O O Hf Ti O O O O O O Lu O Lu O Lu Lu O Lu O Lu Ti O O O", "tags": "010010000000111110100001100110100011110101010110101010110010011000011110111212122212222222211122112221121221121212111212122211122111212111121221111111111111111111111", "positions_angstrom": [[1.001, 0.464, 6.269], [0.756, 8.924, 9.892], [0.733, 9.462, 5.643], [10.414, 1.648, 5.928], [1.323, 2.035, 12.307], [9.079, 9.995, 8.606], [3.467, 5.588, 7.482], [7.79, 6.24, 5.281], [2.524, 7.428, 5.656], [0.857, 7.606, 7.594], [3.625, 1.691, 6.733], [9.263, 5.832, 5.864], [7.194, 3.545, 15.825], [5.79, 9.19, 11.21], [6.701, 2.322, 12.382], [8.769, 4.046, 12.034], [6.626, 5.448, 11.83], [1.061, 4.887, 7.831], [0.347, 10.142, 12.99], [0.24, 6.236, 8.224], [2.949, 3.075, 7.22], [9.174, 3.035, 7.961], [0.988, 7.881, 5.992], [8.162, 5.361, 11.259], [2.74, 5.33, 10.964], [4.939, 6.402, 5.333], [7.831, 2.153, 5.903], [8.505, 3.222, 16.698], [0.037, 6.419, 9.801], [4.55, 7.909, 7.413], [4.951, 1.592, 10.425], [6.599, 3.22, 7.961], [0.977, 0.293, 7.875], [2.572, 4.368, 8.094], [8.178, 2.553, 11.758], [0.124, 10.235, 9.162], [0.936, 7.504, 10.641], [7.301, 9.199, 10.539], [10.41, 6.859, 5.271], [5.468, 7.827, 12.013], [3.802, 6.824, 6.448], [7.967, 2.318, 10.158], [9.294, 2.764, 6.337], [8.018, 4.842, 9.687], [5.089, 1.95, 6.065], [5.51, 6.398, 11.191], [2.734, 4.268, 9.71], [7.906, 3.385, 8.938], [9.978, 3.277, 16.041], [3.947, 0.714, 7.966], [4.246, 1.816, 13.077], [9.305, 6.053, 7.488], [0.109, 0.761, 10.399], [6.349, 5.993, 7.443], [2.416, 6.847, 10.443], [5.355, 1.51, 12.016], [7.565, 9.588, 8.937], [6.233, 4.165, 5.506], [0.652, 7.556, 12.218], [6.339, 5.727, 5.836], [6.504, 0.295, 8.711], [4.968, 0.484, 9.213], [0.189, 0.989, 12.022], [2.498, 0.951, 5.821], [7.126, 8.416, 7.918], [6.422, 2.822, 6.374], [9.533, 4.225, 5.612], [8.698, 6.802, 11.642], [5.696, 6.942, 9.689], [4.268, 5.448, 11.451], [4.704, 9.584, 10.056], [5.906, 7.376, 8.148], [1.498, 2.864, 19.62], [8.874, 3.017, 19.614], [5.746, 10.373, 12.363], [8.772, 7.094, 23.3], [5.374, 8.353, 19.56], [1.768, 8.349, 21.716], [1.975, 7.996, 14.92], [1.772, 0.374, 21.91], [3.521, 9.761, 22.199], [5.271, 8.349, 21.718], [3.388, 5.376, 18.269], [0.024, 5.945, 23.723], [3.521, 3.138, 23.67], [8.771, 5.622, 21.914], [0.021, 8.384, 23.672], [5.27, 3.098, 21.714], [7.017, 3.137, 23.67], [7.021, 8.387, 23.675], [3.522, 0.698, 23.724], [7.201, 7.277, 19.668], [3.573, 9.327, 20.092], [5.02, 1.319, 18.705], [3.522, 4.509, 22.199], [0.021, 9.759, 22.202], [10.235, 9.53, 15.781], [4.944, 8.048, 14.924], [0.022, 3.136, 23.668], [7.02, 0.697, 23.729], [1.772, 3.099, 21.714], [6.928, 9.755, 19.935], [3.539, 2.403, 16.424], [3.522, 5.947, 23.726], [6.958, 4.364, 20.084], [8.77, 8.349, 21.718], [5.273, 0.373, 21.91], [1.286, 10.092, 14.86], [7.157, 1.871, 19.733], [5.27, 5.623, 21.911], [9.417, 7.394, 17.97], [7.021, 9.76, 22.204], [9.698, 7.065, 14.576], [1.773, 7.094, 23.298], [5.439, 3.042, 19.657], [10.355, 1.775, 19.508], [6.879, 0.572, 18.132], [8.77, 0.373, 21.915], [7.181, 6.669, 16.37], [5.272, 1.844, 23.298], [5.311, 4.061, 17.793], [8.771, 1.845, 23.299], [5.271, 7.094, 23.3], [7.02, 5.948, 23.724], [2.226, 9.421, 17.542], [3.616, 0.598, 17.418], [2.386, 1.325, 18.763], [0.022, 0.697, 23.724], [1.772, 1.846, 23.297], [4.916, 6.5, 18.986], [0.01, 9.327, 20.005], [1.816, 8.702, 19.386], [7.02, 4.51, 22.199], [10.489, 4.264, 20.138], [0.022, 4.51, 22.198], [8.343, 1.814, 17.503], [5.862, 1.021, 16.239], [1.974, 4.902, 12.316], [8.696, 8.567, 19.374], [1.774, 5.624, 21.907], [8.769, 8.114, 16.165], [3.517, 8.388, 23.669], [8.77, 3.098, 21.715], [3.443, 8.185, 16.292], [1.29, 3.172, 16.182], [3.437, 10.157, 15.449], [7.986, 9.465, 17.613], [4.937, 9.243, 17.719], [7.673, 8.996, 14.493], [4.807, 4.093, 14.777], [3.54, 4.071, 19.962], [7.016, 5.715, 18.312], [1.707, 4.43, 14.998], [2.615, 3.058, 13.5], [9.16, 1.458, 12.393], [5.754, 9.96, 14.681], [1.076, 6.305, 13.96], [3.926, 6.188, 16.462], [5.645, 6.079, 15.124], [8.587, 4.261, 17.973], [9.167, 8.343, 12.997], [5.282, 3.008, 16.09], [1.791, 3.965, 17.86], [2.213, 6.915, 18.679], [1.458, 1.623, 15.115]]}, "structure_after_r2SCAN": {"cell_angstrom": [10.5, 10.5, 29.0], "elements": "Si O O O O O O O O O Si Si O Si O O O O O Si O O Si Si Si O O Si O O O O O Si Si Si Si O O O Si O Si O O Si O Si O O O O O O O Si Si O O Si O Si Si O O Si O O O O O Si Hf Hf O Hf Hf O O O Hf O Hf O O O O O O O O O O O Hf Hf O O O O O O O O O O O Hf O O O Hf O Hf Hf O Hf O O Hf O Hf Hf O O Hf O O Hf O O Hf Hf O Hf O O O Hf O Hf O O Hf Ti O O O O O O Lu O Lu O Lu Lu O Lu O Lu Ti O O O", "tags": "010010000000111110100001100110100011110101010110101010110010011000011110111212122212222222211122112221121221121212111212122211122111212111121221111111111111111111111", "positions_angstrom": [[1.001, 0.464, 6.269], [0.713, 8.944, 9.894], [0.733, 9.462, 5.643], [10.414, 1.648, 5.928], [1.333, 1.798, 12.501], [9.079, 9.995, 8.606], [3.467, 5.588, 7.482], [7.79, 6.24, 5.281], [2.524, 7.428, 5.656], [0.857, 7.606, 7.594], [3.625, 1.691, 6.733], [9.263, 5.832, 5.864], [6.733, 3.42, 15.281], [5.792, 9.187, 11.141], [6.639, 2.409, 12.315], [8.72, 4.133, 12.002], [6.539, 5.441, 11.822], [1.061, 4.887, 7.831], [0.041, 10.036, 12.886], [0.24, 6.236, 8.224], [2.949, 3.075, 7.22], [9.174, 3.035, 7.961], [0.988, 7.881, 5.992], [8.068, 5.4, 11.191], [2.671, 5.378, 10.955], [4.939, 6.402, 5.333], [7.831, 2.153, 5.903], [7.979, 3.111, 16.236], [0.018, 6.404, 9.788], [4.55, 7.909, 7.413], [4.909, 1.618, 10.378], [6.599, 3.22, 7.961], [0.977, 0.293, 7.875], [2.572, 4.368, 8.094], [8.143, 2.626, 11.751], [0.11, 10.266, 9.171], [0.862, 7.521, 10.642], [7.313, 9.17, 10.52], [10.41, 6.859, 5.271], [5.429, 7.842, 11.956], [3.802, 6.824, 6.448], [7.977, 2.332, 10.156], [9.294, 2.764, 6.337], [7.937, 4.851, 9.643], [5.089, 1.95, 6.065], [5.448, 6.405, 11.16], [2.776, 4.312, 9.704], [7.906, 3.385, 8.938], [9.414, 3.231, 15.536], [3.947, 0.714, 7.966], [4.245, 1.67, 13.049], [9.305, 6.053, 7.488], [0.083, 0.813, 10.391], [6.349, 5.993, 7.443], [2.363, 6.901, 10.45], [5.353, 1.517, 11.955], [7.565, 9.588, 8.937], [6.233, 4.165, 5.506], [0.461, 7.509, 12.179], [6.339, 5.727, 5.836], [6.504, 0.295, 8.711], [4.964, 0.485, 9.197], [0.1, 0.944, 12.032], [2.498, 0.951, 5.821], [7.126, 8.416, 7.918], [6.422, 2.822, 6.374], [9.533, 4.225, 5.612], [8.528, 6.885, 11.404], [5.642, 6.91, 9.662], [4.172, 5.541, 11.544], [4.704, 9.561, 9.99], [5.906, 7.376, 8.148], [0.925, 2.988, 19.173], [8.292, 2.996, 19.152], [5.783, 10.408, 12.213], [8.165, 7.144, 22.821], [4.774, 8.363, 19.125], [1.161, 8.398, 21.237], [1.46, 7.861, 14.846], [1.164, 0.424, 21.431], [2.914, 9.811, 21.72], [4.663, 8.399, 21.239], [2.913, 5.361, 17.668], [-0.583, 5.994, 23.244], [2.914, 3.188, 23.192], [8.164, 5.672, 21.435], [-0.586, 8.434, 23.193], [4.662, 3.148, 21.235], [6.41, 3.186, 23.191], [6.413, 8.437, 23.196], [2.915, 0.748, 23.245], [6.532, 7.284, 19.393], [2.95, 9.362, 19.607], [4.414, 1.354, 18.209], [2.914, 4.559, 21.72], [-0.586, 9.809, 21.723], [9.6, 9.26, 15.438], [4.418, 8.039, 14.569], [-0.586, 3.186, 23.19], [6.413, 0.747, 23.25], [1.164, 3.149, 21.235], [6.315, 9.77, 19.504], [3.1, 2.461, 15.694], [2.914, 5.997, 23.248], [6.372, 4.374, 19.607], [8.163, 8.399, 21.239], [4.666, 0.423, 21.431], [0.8, 9.888, 14.851], [6.564, 1.873, 19.26], [4.663, 5.673, 21.432], [8.564, 7.133, 17.679], [6.413, 9.809, 21.725], [9.204, 6.874, 14.327], [1.165, 7.144, 22.819], [4.853, 3.048, 19.178], [9.826, 1.83, 19.034], [6.285, 0.532, 17.702], [8.163, 0.422, 21.436], [6.564, 6.518, 15.888], [4.664, 1.894, 22.819], [4.782, 4.025, 17.29], [8.164, 1.895, 22.82], [4.663, 7.144, 22.821], [6.412, 5.998, 23.245], [1.614, 9.549, 17.05], [3.003, 0.728, 16.84], [1.846, 1.57, 18.185], [-0.586, 0.747, 23.246], [1.165, 1.896, 22.818], [4.4, 6.569, 18.322], [-0.588, 9.286, 19.484], [1.236, 8.733, 18.859], [6.412, 4.56, 21.72], [9.864, 4.328, 19.654], [-0.585, 4.56, 21.72], [7.803, 1.711, 17.04], [5.348, 1.049, 15.854], [1.844, 4.873, 12.224], [8.056, 8.513, 18.991], [1.166, 5.674, 21.429], [8.111, 7.941, 15.795], [2.91, 8.438, 23.19], [8.163, 3.148, 21.237], [3.02, 8.099, 16.041], [0.669, 3.055, 15.933], [3.005, 10.065, 15.042], [7.375, 9.37, 17.22], [4.399, 9.31, 17.296], [7.151, 8.851, 14.171], [4.442, 4.112, 14.234], [2.99, 4.153, 19.467], [6.582, 5.785, 17.907], [1.206, 4.197, 14.675], [2.614, 3.094, 13.483], [9.126, 1.562, 12.407], [5.186, 9.978, 14.369], [0.658, 6.162, 13.858], [3.396, 6.056, 15.851], [5.174, 6.117, 14.468], [8.002, 4.175, 17.482], [8.901, 8.375, 12.856], [4.915, 3.034, 15.599], [1.204, 4.101, 17.43], [1.836, 7.061, 17.961], [0.874, 1.258, 15.563]]}, "run_times": ["melt and quench of 2 cells with the learned potential PET-MAD, 64 runs (165 atoms): 2,186 to 5,502 s each on 4 vCPUs (AMD EPYC, Intel Xeon).", "r²SCAN relaxation, 128 runs (165 atoms): 105 to 862 s each on 16 vCPUs (AMD EPYC, Intel Xeon).", "HSE06 single point, 4 runs (165 atoms): 472 to 562 s each on 16 vCPUs (AMD EPYC)."]}